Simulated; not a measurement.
{"formula": "KNa(SH)2", "space_group": "C2/m", "property": "Bader charges", "method": {"name": "r²SCAN+rVV10, with Bader's analysis of the density", "program": "our DFT code", "known_error": "In our tests on over 100 crystals, our DFT code's and VASP's mean charges of an element differed by 0.01 e in the median, and by about 0.3 e at most, in perchlorates, where our DFT code's match a calculation with all the electrons."}, "notes": ["A Bader charge is not an oxidation state: in a salt it's usually smaller, and in an alloy it also counts how the atoms share the space.", "Our own script averages the atoms' charges, and gives any maximum of the density on a bond between two like atoms of a non-metal or metalloid to those atoms.", "The remaining notes are on the crystal's structure and ground state.", "The gap in r²SCAN+rVV10 is typically 20 to 30% too narrow, by our tests."], "values": {"mean_charges_e": {"K": 0.81, "Na": 0.87, "H": -0.06, "S": -0.78}, "mean_basin_volumes_Å3": {"K": 21.2, "Na": 9.8, "H": 6.7, "S": 34.9}}, "structure": {"cell": {"a": 6.579, "b": 4.416, "c": 7.865, "beta": 90.34}, "sites": [["K", "2a", 0, 0, 0], ["Na", "2c", 0, 0, 0.5], ["H", "4i", 0.4344, 0, 0.7127], ["S", "4i", 0.3611, 0, 0.2734]], "relaxed_in": "r²SCAN+rVV10", "starting_structure": "a calculated one from the Open Quantum Materials Database"}, "ground_state": {"method": "r²SCAN+rVV10", "program": "our DFT code", "energy_above_hull_meV_per_atom": 10, "magnetic_order": "none"}, "notes_on_the_results": {"notes": ["The remaining notes are on the crystal's structure and ground state.", "The crystal's relaxation began in space group C2 with 6 atoms in the primitive cell, and ended within 0.03 Å of the higher symmetry of space group C2/m."]}, "run_times": {"this_property": ["Our DFT code, r²SCAN+rVV10 single point with Bader charges (6 atoms, 336 k-points): 19 s on 4 vCPUs (Intel Xeon)."]}}